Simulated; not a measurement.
{"material": "amorphous Sc₀.₈Y₀.₂O₁.₅ on SiGe₃", "family": "amorphous insulators on silicon, germanium and other cubic channels", "design": {"channel": "SiGe3", "host": "Sc", "guest": "Y", "share": 0.2, "nitrogen": 0}, "what": "one cell of amorphous Sc₀.₈Y₀.₂O₁.₅", "formula": "Sc32Y8O60", "method": "Quenched from the melt with the learned potential PET-MAD, which also gave the vibrations, and relaxed with its cell in r²SCAN (our DFT code). The gap with vibrations is from one snapshot, so its difference from the gap at rest is noisy. A gap is at Γ. It passes over one filled level for every 20 anions, and up to as many empty ones that are spread over fewer than ten atoms. Our DFT code is version 0.2.0, and VASP is version 6.6.1, in our patched build r10. PET-MAD gives forces in two ways, as the gradient of its energy and by a quicker direct prediction, which needn't agree with it. This cell was quenched with the gradient, and the glasses in the method's own check against measurements with the direct forces. The optical permittivity is from r²SCAN in VASP.", "check_against_measurements": {"summary": "This method failed its check, against internal photoemission from one group on 12 channels and photoemission from seven groups on silicon. Between channels, a change in the insulator's conduction edge over the channel's valence edge was 0.68 eV off (root mean square), where 0.5 was allowed and predicting no change gives 0.70. A change of insulator was 0.69 eV off for electrons, against 0.64, and 0.87 for holes, against 0.92. Without silica, both were about twice as far off as predicting no change. Against internal photoemission, the conduction edges of insulators other than silica lay 0.5 eV too low on silicon, on average, and 0.5 eV too high on germanium. Barriers for holes were 0.7 eV too high on average, and Al₂O₃'s and HfO₂'s on silicon 0.9 to 2.3 eV too high. Nine of the alloy channels weren't compared, SiGe among them. The channel's gap, which the barrier for electrons subtracts, is unchecked, as are the density, the permittivity and the bonds.", "properties": {}}, "caveats": ["By our own rule, a cell is partly crystallised if its cations' strongest Bragg peak is over half a perfect crystal's. Glassy ones have 0.15 to 0.4 of it, and some lie between.", "The hybrid's gaps of these glasses can miss those of real films by about 2 eV either way. Silica's is 9.9 eV against a measured 8.9 (Afanas'ev and Stesmans, 2000)."], "quench_ps": 14.1, "partly_crystallised": false, "density_g_cm3": 3.97, "optical_permittivity_zz": 4.034, "gap_ev": {"r2scan": 4.331, "hse06": 5.519, "dielectric_dependent_pbe0": 6.257, "dielectric_dependent_pbe0_with_vibrations": 6.083}, "cations": {"Sc": {"anions_around": 5.75, "median_bond_angstrom": 2.096}, "Y": {"anions_around": 6.375, "median_bond_angstrom": 2.283}}, "largest_force_left_ev_angstrom": 0.036, "structure_from_learned_potential": {"lattice_angstrom": [[10.925, 0.0, 0.0], [0.0, 10.925, 0.0], [0.0, 0.0, 10.925]], "sites_fractional": [["Y", 0.0908, 0.5575, 0.8421], ["Y", 0.7482, 0.5569, 0.9964], ["O", 0.0635, 0.6868, 0.9972], ["Sc", 0.1566, 0.0555, 0.9603], ["Sc", 0.0179, 0.2088, 0.4796], ["O", 0.1766, 0.4291, 0.156], ["Sc", 0.4682, 0.2236, 0.7238], ["Sc", 0.8069, 0.2329, 0.1933], ["O", 0.8145, 0.1704, 0.7575], ["O", 0.1276, 0.1302, 0.6146], ["Sc", 0.823, 0.9218, 0.5032], ["O", 0.8458, 0.8383, 0.1368], ["Y", 0.2067, 0.7828, 0.1103], ["Sc", 0.3994, 0.6965, 0.8119], ["O", 0.8764, 0.5795, 0.4225], ["O", 0.2175, 0.8829, 0.553], ["O", 0.0761, 0.6573, 0.239], ["Y", 0.2229, 0.5368, 0.3229], ["O", 0.4066, 0.8811, 0.7706], ["O", 0.9917, 0.8928, 0.3592], ["Sc", 0.1112, 0.7476, 0.6191], ["Sc", 0.2602, 0.9973, 0.6927], ["Y", 0.5331, 0.9381, 0.6139], ["O", 0.9707, 0.1528, 0.2875], ["O", 0.6122, 0.9475, 0.9935], ["O", 0.3402, 0.6667, 0.2278], ["O", 0.5569, 0.5996, 0.9193], ["O", 0.397, 0.0938, 0.5818], ["Sc", 0.7551, 0.2214, 0.5865], ["O", 0.8654, 0.943, 0.8523], ["Sc", 0.294, 0.5086, 0.6093], ["O", 0.6846, 0.3841, 0.148], ["Sc", 0.8271, 0.7273, 0.7201], ["O", 0.4704, 0.342, 0.8687], ["Sc", 0.6628, 0.8887, 0.1579], ["Sc", 0.312, 0.3364, 0.0275], ["Sc", 0.7243, 0.0501, 0.8845], ["Y", 0.6497, 0.665, 0.4976], ["O", 0.9785, 0.6253, 0.6809], ["Sc", 0.4485, 0.0101, 0.9252], ["O", 0.2099, 0.1393, 0.3588], ["O", 0.5644, 0.736, 0.1744], ["Sc", 0.8714, 0.2906, 0.8906], ["Sc", 0.7881, 0.4633, 0.3069], ["Sc", 0.44, 0.8029, 0.3083], ["Sc", 0.5211, 0.3876, 0.299], ["O", 0.0554, 0.9481, 0.0777], ["O", 0.3324, 0.3252, 0.6365], ["O", 0.4461, 0.427, 0.1262], ["O", 0.5203, 0.9682, 0.2634], ["O", 0.756, 0.8021, 0.378], ["O", 0.7101, 0.273, 0.3532], ["O", 0.3298, 0.6882, 0.9796], ["O", 0.3066, 0.9575, 0.0339], ["O", 0.4901, 0.7873, 0.4788], ["O", 0.0321, 0.1787, 0.8719], ["O", 0.9512, 0.8588, 0.6257], ["Sc", 0.161, 0.9617, 0.4054], ["Sc", 0.9036, 0.7192, 0.2967], ["O", 0.3703, 0.4273, 0.4156], ["O", 0.7055, 0.8337, 0.6244], ["Sc", 0.6161, 0.1075, 0.3481], ["O", 0.3068, 0.1249, 0.8327], ["O", 0.1187, 0.4352, 0.6714], ["O", 0.1218, 0.9476, 0.8063], ["O", 0.9429, 0.4563, 0.9528], ["Y", 0.3519, 0.0786, 0.1997], ["Y", 0.1763, 0.273, 0.7606], ["O", 0.8988, 0.3337, 0.5458], ["O", 0.9365, 0.3676, 0.2034], ["O", 0.4517, 0.5726, 0.6781], ["O", 0.8986, 0.0868, 0.5464], ["O", 0.5687, 0.0752, 0.7856], ["O", 0.7129, 0.3941, 0.8842], ["O", 0.8303, 0.7015, 0.8968], ["O", 0.2738, 0.8999, 0.2814], ["O", 0.1615, 0.6086, 0.5014], ["O", 0.6059, 0.3156, 0.6445], ["Sc", 0.4589, 0.6151, 0.0825], ["Sc", 0.0132, 0.5236, 0.1177], ["O", 0.4583, 0.21, 0.3327], ["O", 0.842, 0.5889, 0.1753], ["O", 0.7531, 0.0515, 0.2294], ["O", 0.6238, 0.5202, 0.363], ["Sc", 0.5927, 0.4735, 0.7559], ["O", 0.6658, 0.0572, 0.5113], ["Sc", 0.9334, 0.9863, 0.215], ["Sc", 0.5879, 0.3046, 0.0064], ["Sc", 0.3289, 0.2418, 0.4691], ["Sc", 0.9993, 0.492, 0.5411], ["O", 0.2148, 0.4103, 0.9013], ["O", 0.111, 0.3632, 0.4078], ["O", 0.7145, 0.5866, 0.6717], ["O", 0.2316, 0.6614, 0.7338], ["Sc", 0.1039, 0.2757, 0.2352], ["O", 0.2076, 0.1914, 0.0974], ["O", 0.4665, 0.1684, 0.0499], ["Sc", 0.9705, 0.0362, 0.7253], ["Sc", 0.9384, 0.8254, 0.9762], ["O", 0.7692, 0.1881, 0.0095]]}, "structure_after_r2scan": {"lattice_angstrom": [[10.938, 0.113, 0.15], [0.113, 10.906, -0.147], [0.15, -0.147, 10.91]], "sites_fractional": [["Y", 0.0797, 0.558, 0.8367], ["Y", 0.7499, 0.5572, 0.9983], ["O", 0.067, 0.684, 0.9997], ["Sc", 0.1581, 0.0547, 0.9606], ["Sc", 0.0206, 0.2115, 0.4804], ["O", 0.1775, 0.4256, 0.1566], ["Sc", 0.4678, 0.2277, 0.7275], ["Sc", 0.8041, 0.2308, 0.1913], ["O", 0.817, 0.1654, 0.7579], ["O", 0.1298, 0.1287, 0.6149], ["Sc", 0.8268, 0.9247, 0.5029], ["O", 0.8478, 0.8355, 0.1367], ["Y", 0.2066, 0.7829, 0.1144], ["Sc", 0.3919, 0.699, 0.8099], ["O", 0.8702, 0.5812, 0.423], ["O", 0.22, 0.8818, 0.5495], ["O", 0.0771, 0.6537, 0.2389], ["Y", 0.2244, 0.5354, 0.3213], ["O", 0.4068, 0.8825, 0.7671], ["O", 0.9936, 0.892, 0.3574], ["Sc", 0.1137, 0.7493, 0.6192], ["Sc", 0.2632, 0.9966, 0.6901], ["Y", 0.537, 0.9407, 0.6128], ["O", 0.9681, 0.1525, 0.2888], ["O", 0.6131, 0.9445, 0.9898], ["O", 0.3411, 0.6674, 0.2303], ["O", 0.561, 0.5969, 0.9205], ["O", 0.4001, 0.0946, 0.5807], ["Sc", 0.7576, 0.2202, 0.5896], ["O", 0.8656, 0.9351, 0.849], ["Sc", 0.2959, 0.5054, 0.6069], ["O", 0.6827, 0.3867, 0.1491], ["Sc", 0.8274, 0.7363, 0.7245], ["O", 0.4641, 0.3439, 0.8754], ["Sc", 0.6629, 0.8875, 0.1535], ["Sc", 0.3098, 0.3364, 0.0243], ["Sc", 0.7236, 0.0474, 0.882], ["Y", 0.6591, 0.6677, 0.4984], ["O", 0.9775, 0.6307, 0.6776], ["Sc", 0.4492, 0.0112, 0.9237], ["O", 0.2066, 0.1434, 0.3633], ["O", 0.5676, 0.7335, 0.1706], ["Sc", 0.869, 0.2869, 0.8929], ["Sc", 0.7867, 0.4643, 0.3043], ["Sc", 0.4422, 0.8027, 0.3097], ["Sc", 0.5229, 0.3874, 0.3], ["O", 0.0554, 0.9473, 0.0763], ["O", 0.3317, 0.324, 0.6411], ["O", 0.4444, 0.425, 0.128], ["O", 0.5209, 0.9673, 0.2641], ["O", 0.7576, 0.8072, 0.3778], ["O", 0.704, 0.275, 0.3493], ["O", 0.3323, 0.6897, 0.9821], ["O", 0.3075, 0.9568, 0.0325], ["O", 0.4967, 0.7894, 0.4782], ["O", 0.0306, 0.1747, 0.8737], ["O", 0.9544, 0.8619, 0.6226], ["Sc", 0.1582, 0.9645, 0.4086], ["Sc", 0.9047, 0.7179, 0.2958], ["O", 0.3658, 0.4269, 0.4228], ["O", 0.7097, 0.8398, 0.6258], ["Sc", 0.6156, 0.1068, 0.3496], ["O", 0.3046, 0.1264, 0.8347], ["O", 0.1138, 0.4313, 0.6682], ["O", 0.1248, 0.9447, 0.8028], ["O", 0.9396, 0.4542, 0.9503], ["Y", 0.3522, 0.0789, 0.1992], ["Y", 0.1725, 0.2738, 0.7632], ["O", 0.8959, 0.3357, 0.5483], ["O", 0.9347, 0.3631, 0.1949], ["O", 0.4496, 0.5689, 0.6816], ["O", 0.9053, 0.088, 0.5438], ["O", 0.5687, 0.0769, 0.7854], ["O", 0.7107, 0.3915, 0.8852], ["O", 0.8397, 0.6955, 0.8985], ["O", 0.275, 0.9036, 0.2817], ["O", 0.1618, 0.6068, 0.5018], ["O", 0.607, 0.3159, 0.6494], ["Sc", 0.4592, 0.6132, 0.0816], ["Sc", 0.0175, 0.5199, 0.113], ["O", 0.4579, 0.2101, 0.3321], ["O", 0.8442, 0.587, 0.1756], ["O", 0.7522, 0.0511, 0.2263], ["O", 0.6209, 0.5223, 0.3654], ["Sc", 0.5956, 0.4796, 0.7589], ["O", 0.6713, 0.0599, 0.5111], ["Sc", 0.933, 0.9846, 0.217], ["Sc", 0.5843, 0.3075, 0.0082], ["Sc", 0.3308, 0.2378, 0.4724], ["Sc", 0.9975, 0.4931, 0.538], ["O", 0.2057, 0.4126, 0.9044], ["O", 0.0999, 0.3702, 0.4033], ["O", 0.7141, 0.5948, 0.6766], ["O", 0.2278, 0.6613, 0.7353], ["Sc", 0.0989, 0.2756, 0.2338], ["O", 0.2076, 0.1897, 0.0963], ["O", 0.4663, 0.167, 0.0482], ["Sc", 0.9736, 0.0347, 0.7242], ["Sc", 0.9423, 0.8236, 0.9764], ["O", 0.7644, 0.186, 0.0085]]}, "run_times": ["r²SCAN and HSE06 on the channel's crystal in our DFT code (8 atoms): 227 s on 16 vCPUs (AMD EPYC).", "melt and quench of the insulator on the channel with PET-MAD, 10 runs (229 atoms): 816 to 1,332 s each on 16 vCPUs (AMD EPYC, Intel Xeon).", "r²SCAN relaxation of the stack in our DFT code, 10 runs (229 atoms): 188 to 735 s each on 16 vCPUs (AMD EPYC, Intel Xeon).", "melt, quench and vibrations of the glass with PET-MAD, on its energy's gradient, 6 runs (100 atoms): 3,482 to 4,461 s each on 4 vCPUs (AMD EPYC).", "r²SCAN relaxation of the glass in our DFT code, 6 runs (100 atoms): 92 to 617 s each on 16 vCPUs (AMD EPYC, Intel Xeon).", "levels of the glass in our DFT code, once with HSE06 and twice with dielectric-dependent PBE0, 6 runs (100 atoms): 216 to 330 s each on 16 vCPUs (AMD EPYC, Intel Xeon)."]}